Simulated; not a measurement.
{"formula": "AlVO4", "space_group": "I-4", "property": "refractive index and optical absorption", "method": {"name": "r²SCAN by independent particles, moved to HSE06's gap, without excitons, local fields, phonons or spin–orbit coupling", "program": "dft", "known_error": "In our tests on 54 crystals with direct gaps over 1.2 eV, it missed the refractive index measured below the gap by 3% on average, while Abbe numbers were about a quarter too high, and absorption near the edge was often only half the measured."}, "notes": ["The onsets share the error of HSE06's gap. In our tests on 35 oxides of early transition metals to which it gave over 4 eV, HSE06's gap was always wider than the measured one, mostly an edge of absorption, by 1.0 eV on average.", "The remaining notes are on the crystal's structure and ground state.", "In our tests on thirteen oxides of pentavalent V, the gap in r²SCAN was from 13% narrower than the measured one to 30% wider, and more often wider."], "caution": "The crystal's structure or ground state is in some doubt; see the notes after the results.", "values": {"refractive_index_at_long_wavelengths": 1.63, "electronic_permittivity": 2.66, "refractive_index_at_589_nm": 1.67, "birefringence_at_long_wavelengths": 0.001, "birefringence_at_589_nm": 0.002, "abbe_number": 23, "onset_of_direct_absorption_at_1_per_μm_eV": 5.18, "onset_above_band_gap_eV": 0.17, "onset_of_direct_absorption_at_10_per_μm_eV": 5.21, "direct_absorption_at_589_nm_per_μm": 0, "efficiency_of_an_ideal_solar_cell_0.5_μm_thick_by_direct_absorption_percent": 0.0}, "structure": {"cell": {"a": 5.547, "c": 7.937}, "sites": [["Al", "2a", 0, 0, 0], ["V", "2c", 0, 0.5, 0.25], ["O", "8g", 0.0438, 0.2536, 0.1267]], "relaxed_in": "r²SCAN", "starting_structure": "a calculated one from the Open Quantum Materials Database"}, "ground_state": {"method": "r²SCAN", "program": "dft", "energy_above_hull_meV_per_atom": 40, "magnetic_order": "none"}, "notes_on_the_results": {"notes": ["Every transition is moved up by 1.23 eV, which makes the least direct gap 5.18 eV, as in HSE06. The band gap in HSE06 is 5.02 eV, and without phonons nothing is absorbed between the two.", "The transition across r²SCAN's least direct gap, at Γ, is weak: its Kane energy 2|p|²/m is 0.49 eV, as a mean over polarisations (0.74 across c and 0.00 along c). That is summed over the 2 transitions within about 0.03 eV of the lowest. The first transition at that point whose mean Kane energy is 1 eV or more lies 0.07 eV higher. But absorption is strong just above that gap, so the transition across the least direct gap doesn't describe the edge.", "Up to 12 eV, the mean ε₂, smoothed, has 5 peaks, of which the lowest in energy and the most prominent are 4.8 at 5.5 eV, 5.5 at 7.1 eV, 2.3 at 9.1 eV and 4.4 at 10.4 eV.", "The remaining notes are on the crystal's structure and ground state.", "The crystal's relaxation moved far from the starting structure.", "The crystal lies 40 meV per atom above another structure of this formula, one from the Materials Project in space group P-1."]}, "run_times": {"this_property": ["HSE06 single point with band energies (6 atoms, 4×4×4 k-mesh, bands at 1 k-point): 14 s on 16 vCPUs (AMD EPYC).", "r²SCAN single point with independent-particle optics, 2 runs (6 atoms, 5×5×5 k-mesh): 8 s (1 k-point for the optics, 18 empty bands) and 30 s (30 empty bands) on 4 vCPUs (AMD EPYC).", "Together these used 6.3 vCPU-minutes."]}}